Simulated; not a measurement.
{"what": "the Ga 2p, In 3d and As 3d XPS lines at a defect", "defect": "a vacancy of As", "place": "4.8 Å into the In₀.₅Ga₀.₅As from interface 2, the lower cation-terminated (001) face of In₀.₅Ga₀.₅As under Al₂O₃", "stack": "Al₂O₃ on cation-terminated In₀.₅Ga₀.₅As(001)", "series": ["XPS lines: the As vacancy in a stack of Al₂O₃ on cation-terminated In₀.₅Ga₀.₅As(001), by its depth at interface 2, the lower cation-terminated (001) face of In₀.₅Ga₀.₅As under Al₂O₃"], "model": "The clean cell has 262 atoms and is 11.8 × 11.7 Å in the plane. It repeats 19 Å of In₀.₅Ga₀.₅As and 13 Å of amorphous Al₂O₃, with no vacuum. The cell is a periodic stack of 19 Å of In₀.₅Ga₀.₅As(001), at its own r²SCAN lattice in the plane, and 13 Å of amorphous Al₂O₃, of about 3.2 g/cm³. The alloy is ordered, with In and Ga in alternate planes that are normal to the interface. The channel's two faces have 19 In–O, 14 Ga–O and 2 Ga–H bonds. The film has just enough oxygen to close every shell. The learned potentials NEP89 and PET-MAD melted the film and cooled it over about 140 ps, with restraints that kept the faces' chosen bonds, the layers and a small dipole, and kept it from crystallising. It was chosen from several such quenches for a clean gap and a weak field in the channel, in r²SCAN. r²SCAN made and undid 12 defects in it, to let it settle, and relaxed its atoms and its period. A real interface has many local structures, and this is only one model. The disorder of so small a cell leaves a built-in field of about 0.5 V/nm in the film, in HSE06, which shifts its levels with depth.", "method": "XPS binding energies by ΔSCF in VASP 6.6.1, with plane waves to 420 eV and PAW potentials, in the screened hybrid HSE06, the meta-GGA r²SCAN and the GGA PBEsol, each self-consistent. A binding energy is the total energy with one core electron taken from one atom, less the ground state's, with the atoms held. The valence electrons relax about the hole. The hole is spherical and has no spin, and the other core electrons are frozen, so there are no multiplets, spin–orbit splittings, satellites or widths. The structures were relaxed beforehand in our DFT code's HSE06. The runs have the one k-point (¼, ¼, ¼). The electron leaves the cell, and the hole's periodic images are removed by this study's own solution of Komsa and Pasquarello's model, with the layers' calculated optical permittivities. That leaves a lone hole at its nearest interface, with the thick layer on each side going on for ever, and with any layer of under 8.5 Å between them as it is. No layer has free carriers. The defect has the lowest form that a search found near its site, from starts that were built by rule or proposed by learned potentials. It's named as it was built, and its bonds show what it became. Only a few of the added and near atoms have a hole. Most near ones were picked for a bond to an added atom or for the largest change of their potential in our DFT code, so they aren't typical. Each charge has the spin that a search for lower electronic states found in our DFT code, and keeps it with the hole. Of the charges that stayed at the defect, those given are up to three that HSE06 has lowest as the Fermi level crosses the gap of In₀.₅Ga₀.₅As, with the one at its top, and the neutral one of a bare O vacancy. None under −4 was tried, and those over +4 only for some impurities and added protons. The defect's own images are removed by that model too, with static permittivities, and its cell is lined up with the clean stack at the far atoms. The PAW files are Al_GW, As_GW, Ga_d, H, In_d and O. VASP's warning from BRMIX comes once, as a charged cell's run starts from neutral atoms' densities, and is harmless there. Where mixing didn't settle, a run went on by direct minimisation, and any error from FEXCP is that first try's.", "known_errors": "Against measurements, this study's HSE06 values (r²SCAN's at metals) were off on average by 0.32 eV (28.4%) in 55 shifts of atoms at interfaces or defects (with the right sign in 50 of the 51 of 0.3 eV or more), 0.33 eV (12.1%) in 16 shifts between layers (with the right sign in 16 of the 16 of 0.3 eV or more) and 0.42 eV (42% of a typical shift of 1 eV) in 38 lines counted from another element's or from a metal's Fermi level. Our marks are 25% with nine right signs in ten for each of the first two groups, and 0.5 eV for the third. By those, the first misses. Without GeO₂'s values, whose miss led us to change Ge's PAW file, the first group was 0.29 eV (26.6%) off, and the first misses. 49 more measured values have no calculated one. A measured peak's assignment to a bonding is itself often inferred, and some were measured on another shell, as Ga's and Ge's 3d. Of the shifts in the first two groups, Ga's 6 were 0.39 eV (55%) off, too small; In's 2 were 0.20 eV (41%) off, too small; As's 2 were 0.53 eV (54%) off. As a test of the frozen core, HSE06's shifts between gas molecules were set against all-electron ΔSCF in PySCF: Ga 2p was, on average over 2 shifts, 0.08 eV (5%) too large; In 3d was, in one shift, within 0.01 eV (1%); As 3d was, in one shift, 0.16 eV (4%) too large. In r²SCAN, a cell of twice the area moved six shifts in three clean stacks by up to 0.04 eV (4% of a shift of 1 eV), and a 4 × 4 mesh of k-points by up to 0.01. A shift between two layers includes this model's interface dipole. Its error can only be judged from the band offsets, which have the functional's own error too. In our DFT code's HSE06 its barrier for holes from In₀.₅Ga₀.₅As into amorphous Al₂O₃, as a mean over its interfaces, is 0.50 eV (19%) under one laboratory's measurement. Over this study's defects the size checks average 0.02, 0.03 and 0.07 eV at charges 0, ±1 and ±2 (about 9, 3 and 6% of the initial-state changes), though far-reaching forms have none. At ±3 and ±4, where few have one, the correction for the defect's images averages 0.4 eV (25%). No higher charge has one, so those are the least sure. ", "conventions": "A shift is positive where the binding energy is higher, and counts from a layer's mean line in the clean stack: Ga 2p, In 3d and As 3d from that of the In₀.₅Ga₀.₅As. A mean line is that of the layer's regular inner atoms, with their mean initial state and the mean screening of up to three of them. A shift's initial-state part is that of the core's Kohn–Sham level in the ground state, and its final-state part is the rest, which comes from how the hole is screened. Each binding energy is calculated as a difference from the same line in a gas. A shift uses no measured value. The valence edge of In₀.₅Ga₀.₅As is its bulk's, at the layer's middle in the clean stack, in each functional's own bands, and a crystal's includes spin–orbit coupling. Its distance from this cell's last filled level is our DFT code's, with r²SCAN's for PBEsol. A measurement from the Fermi level is higher by that level's height over the edge. An IAO charge is an atom's charge in our DFT code's intrinsic atomic orbitals, in HSE06, without the hole. Atoms keep their numbers in the clean stack. A depth counts from the plane that divides two layers, which an interface's own atoms can lie on either side of. Interface 1 is the upper cation-terminated (001) face of In₀.₅Ga₀.₅As under Al₂O₃. Interface 2 is the lower cation-terminated (001) face of In₀.₅Ga₀.₅As under Al₂O₃. Added atoms follow the last. A change is an atom's binding energy with the defect, less its own in the clean stack. Places in Å count from the defect's centre, with z across the layers. A size check is what a cell of twice the area, relaxed again, would add to a line's initial-state part, going by the potential at that atom in our DFT code's HSE06. The values don't include it.", "mean_lines_of_the_clean_stack": [{"line": "In 3d", "layer": "In₀.₅Ga₀.₅As", "inner_atoms": 20, "of_which_a_hole_counts_in_the_mean": 1, "shift_eV": "the zero", "In 3d binding energy from the valence edge of In₀.₅Ga₀.₅As, less that of gaseous InCl₃ from the vacuum, eV": {"HSE06": -9.45, "r²SCAN": -9.23, "PBEsol": -8.98}, "standard_deviation_of_their_initial_state_shifts_in_PBEsol_eV": 0.03, "slope_of_the_layer's_initial_state_shifts_along_z_in_PBEsol_eV_per_nm": 0.04, "part of the line that is screening by the other layers, in the continuum model, eV": 0.02}, {"line": "Ga 2p", "layer": "In₀.₅Ga₀.₅As", "inner_atoms": 20, "of_which_a_hole_counts_in_the_mean": 1, "shift_eV": "the zero", "Ga 2p binding energy from the valence edge of In₀.₅Ga₀.₅As, less that of gaseous GaCl₃ from the vacuum, eV": {"HSE06": -9.54, "r²SCAN": -9.33, "PBEsol": -9.05}, "standard_deviation_of_their_initial_state_shifts_in_PBEsol_eV": 0.04, "slope_of_the_layer's_initial_state_shifts_along_z_in_PBEsol_eV_per_nm": 0.04, "part of the line that is screening by the other layers, in the continuum model, eV": 0.02}, {"line": "As 3d", "layer": "In₀.₅Ga₀.₅As", "inner_atoms": 32, "of_which_a_hole_counts_in_the_mean": 1, "shift_eV": "the zero", "As 3d binding energy from the valence edge of In₀.₅Ga₀.₅As, less that of gaseous AsH₃ from the vacuum, eV": {"HSE06": -8.45, "r²SCAN": -8.34, "PBEsol": -8.0}, "standard_deviation_of_their_initial_state_shifts_in_PBEsol_eV": 0.03, "slope_of_the_layer's_initial_state_shifts_along_z_in_PBEsol_eV_per_nm": 0.04, "part of the line that is screening by the other layers, in the continuum model, eV": 0.02}], "the_same_atoms_in_the_clean_stack": [{"atom": "Ga22", "place": "3.4 Å into the In₀.₅Ga₀.₅As from interface 2", "bonds_angstrom": {"As16": 2.434, "As30": 2.463, "As31": 2.523, "As13": 2.537}, "iao_charge": 0.12, "Ga 2p shift, eV": {"HSE06": -0.05, "r²SCAN": -0.05, "PBEsol": -0.05}, "parts_of_PBEsol's_shift_eV": {"initial_state": -0.09, "final_state": 0.04}}, {"atom": "In37", "place": "6.4 Å into the In₀.₅Ga₀.₅As from interface 2", "bonds_angstrom": {"As26": 2.623, "As45": 2.624, "As44": 2.63, "As31": 2.631}, "iao_charge": 0.24, "In 3d shift, eV": {"HSE06": 0.01, "r²SCAN": 0.01, "PBEsol": 0.01}, "parts_of_PBEsol's_shift_eV": {"initial_state": 0.01, "final_state": 0.0}}, {"atom": "As32", "place": "4.9 Å into the In₀.₅Ga₀.₅As from interface 2", "bonds_angstrom": {"Ga40": 2.487, "Ga24": 2.513, "In35": 2.621, "In19": 2.623}, "iao_charge": -0.17, "As 3d shift, eV": {"HSE06": -0.03, "r²SCAN": -0.03, "PBEsol": -0.03}, "parts_of_PBEsol's_shift_eV": {"initial_state": -0.03, "final_state": 0.0}}], "with_the_defect": [{"charge": "+1", "net_spin_moment_mu_B": 0, "Fermi levels at which our DFT code's HSE06 has it lowest of the charges that stayed at the defect, in eV over the valence edge of In₀.₅Ga₀.₅As where that layer comes nearest, in a gap of 0.52 eV": [0.0, 0.52], "place": "4.8 Å into the In₀.₅Ga₀.₅As from interface 2", "new_bonds_angstrom": {"In23–In37": 3.08}, "atoms_with_a_hole": [{"atom": "Ga22", "which": "3.1 Å from the defect's centre", "place": "3.1 Å into the In₀.₅Ga₀.₅As from interface 2", "bonds_angstrom": {"As16": 2.375, "As30": 2.405, "As13": 2.45}, "bond_angles_degrees": [117, 119, 120], "iao_charge": 0.26, "Ga 2p shift, eV": {"HSE06": 0.69, "r²SCAN": 0.58, "PBEsol": 0.47}, "parts_of_PBEsol's_shift_eV": {"initial_state": 0.53, "final_state": -0.06}, "change_eV": {"HSE06": 0.73, "r²SCAN": 0.63, "PBEsol": 0.52}, "parts_of_PBEsol's_change_eV": {"initial_state": 0.62, "final_state": -0.1}, "size_check_eV": -0.04}, {"atom": "In37", "which": "2.2 Å from the defect's centre", "place": "6.1 Å into the In₀.₅Ga₀.₅As from interface 2", "bonds_angstrom": {"As44": 2.668, "As26": 2.691, "As45": 2.723, "In23": 3.084}, "iao_charge": 0.14, "In 3d shift, eV": {"HSE06": 0.24, "r²SCAN": 0.18, "PBEsol": 0.14}, "parts_of_PBEsol's_shift_eV": {"initial_state": 0.25, "final_state": -0.11}, "change_eV": {"HSE06": 0.23, "r²SCAN": 0.17, "PBEsol": 0.13}, "parts_of_PBEsol's_change_eV": {"initial_state": 0.25, "final_state": -0.12}, "size_check_eV": -0.02}, {"atom": "As32", "which": "4.0 Å from the defect's centre", "place": "4.9 Å into the In₀.₅Ga₀.₅As from interface 2", "bonds_angstrom": {"Ga40": 2.426, "Ga24": 2.518, "In19": 2.643, "In35": 2.663}, "iao_charge": -0.16, "As 3d shift, eV": {"HSE06": 0.42, "r²SCAN": 0.4, "PBEsol": 0.33}, "parts_of_PBEsol's_shift_eV": {"initial_state": 0.37, "final_state": -0.04}, "change_eV": {"HSE06": 0.45, "r²SCAN": 0.42, "PBEsol": 0.36}, "parts_of_PBEsol's_change_eV": {"initial_state": 0.4, "final_state": -0.04}, "size_check_eV": -0.04}], "near_atoms_angstrom": {"In23": [-1.5, -1.22, -0.88], "In37": [-1.51, 1.05, 1.21], "Ga40": [1.53, -1.83, 1.82], "Ga22": [1.68, 1.95, -1.77], "As45": [-0.1, 2.71, 2.84], "As15": [-0.21, -2.91, -2.66], "As48": [2.67, -0.03, 2.97], "As32": [2.69, -2.99, 0.03], "As16": [2.92, 0.19, -2.79], "As12": [-3.16, 0.06, -2.54], "As30": [2.73, 3.08, 0.08], "Ga8": [1.24, -1.28, -3.77], "As26": [-3.1, 2.92, 0.1], "As47": [-0.12, -3.05, 3.08], "As44": [-3.19, -0.03, 2.98], "As13": [-0.04, 3.1, -3.08], "As28": [-3.27, -2.91, 0.1]}, "PBEsol's initial-state changes of the near atoms' lines, with no hole, eV": {"In23 3d": 0.19, "In37 3d": 0.25, "Ga40 2p": 0.58, "Ga22 2p": 0.62, "As45 3d": 0.28, "As15 3d": 0.2, "As48 3d": 0.34, "As32 3d": 0.4, "As16 3d": 0.35, "As12 3d": 0.17, "As30 3d": 0.26, "Ga8 2p": 0.19, "As26 3d": 0.21, "As47 3d": 0.25, "As44 3d": 0.11, "As13 3d": 0.28, "As28 3d": 0.05}}], "agreement_of_the_functionals_on_the_changes": {"margin": 0.1, "all methods": {"on_each_atom's_sign": {"agree": 3, "disagree": 0}, "on_each_pair's_order": {"agree": 3, "disagree": 0}}, "r²SCAN against HSE06": {"on_each_atom's_sign": {"agree": 3, "disagree": 0}, "on_each_pair's_order": {"agree": 3, "disagree": 0}, "mean_difference": -0.0633, "mean_absolute_difference_as_percent_of_the_mean_size": 13.5, "mean_absolute_difference_in_changes_between_atoms_as_percent_of_their_mean_size": 14.0}, "PBEsol against HSE06": {"on_each_atom's_sign": {"agree": 3, "disagree": 0}, "on_each_pair's_order": {"agree": 3, "disagree": 0}, "mean_difference": -0.133, "mean_absolute_difference_as_percent_of_the_mean_size": 28.4, "mean_absolute_difference_in_changes_between_atoms_as_percent_of_their_mean_size": 24.0}}, "median minutes for one hole on 32 CPUs, with each functional starting from the last one's orbitals": {"PBEsol": 6.0, "r²SCAN": 7.6, "HSE06": 48.2}, "run_times": ["single points of the ground state in VASP, in PBEsol, then r²SCAN, then HSE06, 2 runs (261 to 262 atoms): 5,646 to 6,527 s each on 32 vCPUs (AMD EPYC).", "single points with a core hole in VASP, in PBEsol, then r²SCAN, then HSE06, 9 runs (261 to 262 atoms): 3,349 to 5,743 s each on 32 vCPUs (AMD EPYC, Intel Xeon)."]}